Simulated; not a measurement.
{"formula": "Ba3IrO6", "space_group": "Fm-3m", "property": "effective masses", "method": {"name": "r²SCAN without spin–orbit coupling or phonons, as the bare bands' conductivity masses, averaged over each edge's carriers at 300 K", "program": "The DFT code and BoltzTraP2 26.3.1", "known_error": "We have no test on magnets, whose masses depend strongly on the functional."}, "notes": ["The distance to the next band is the least at one k-point, among the states within 0.1 eV of the edge.", "The masses are averaged over magnetic domains.", "Spin–orbit coupling on its heavy atoms can change the masses markedly.", "The moments are held in their order, which a real crystal may have lost at 300 K. Another order, even of nearly the same energy, can halve or double a heavy mass.", "The remaining notes are on the crystal's structure and ground state.", "The magnetic orders were compared without spin–orbit coupling, which is strong on Ir, and can change which is lowest.", "r²SCAN can choose the wrong magnetic order, or give one to a crystal that really has none."], "caution": "Some of these results are doubtful; see the notes after them.", "structure": {"cell": {"a": 8.804}, "sites": [["Ba", "4a", 0, 0, 0], ["Ba", "8c", 0.25, 0.25, 0.25], ["Ir", "4b", 0.5, 0.5, 0.5], ["O", "24e", 0.282, 0, 0]], "relaxed_in": "r²SCAN", "starting_structure": "a calculated one from the Open Quantum Materials Database"}, "values": {"electron_mass_mₑ": 1.0, "electron_density_of_states_mass_mₑ": 1.3, "effective_density_of_conduction_states_at_300_K_per_cm3": 3.9e+19, "distance_to_the_next_conduction_band_of_its_spin_eV": 0.45, "hole_mass_mₑ": 2.9, "hole_density_of_states_mass_mₑ": 3.5, "effective_density_of_valence_states_at_300_K_per_cm3": 1.6e+20, "distance_to_the_next_valence_band_of_its_spin_eV": 0.2}, "ground_state": {"method": "r²SCAN", "program": "dft", "energy_above_hull_meV_per_atom": 47, "magnetic_order": "antiferromagnetic"}, "notes_on_the_results": {"notes": ["The gap of these bands, 0.65 eV, is well under HSE06's, 1.80, so their edges may be other states than the real ones, or have other shapes.", "The magnetic cell is twice as large as the crystal's primitive cell. That folds the bands, so the next band can be the same one, brought from another wavevector.", "The remaining notes are on the crystal's structure and ground state.", "The crystal lies 47 meV per atom above another structure of this formula, one from OQMD in space group C2/m.", "Without a U, the gap in r²SCAN of a compound with moments on an open d shell can be several times too narrow."]}, "run_times": {"this_property": ["r²SCAN single point with band energies, 5 runs (20 atoms, 108 k-points, spin-polarised): from 16 s (bands at 24 k-points) to 58 s (bands at 320 k-points) on 16 vCPUs (AMD EPYC), summing to 3.3 min.", "BoltzTraP2, band interpolation and Boltzmann transport (20 atoms, 12 bands, 323 irreducible k-points): 6 s on 4 vCPUs (AMD EPYC).", "Together these used 54 vCPU-minutes."]}}